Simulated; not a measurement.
{"formula": "SrAl12O19", "space_group": "P6_3/mmc", "property": "phonon spectrum", "method": {"name": "harmonic phonons by finite displacements in r²SCAN", "program": "Our DFT code for the forces and phonopy 4.13 for the interpolation, with our own scripts for the force constants and sums", "known_error": "In our tests of r²SCAN, 11 of 136 crystals with a measured structure had an imaginary mode, and in 7 crystals whose lowest mode was at 20i to 73i cm⁻¹, VASP's lay within 9 cm⁻¹ of it."}, "notes": ["The force constants are from frozen waves at 4 distinct wavevectors, on a superlattice that is at least 11 Å across.", "The LO–TO splitting is from Born charges and ε∞ found by perturbation theory in our DFT code with r²SCAN.", "The optical frequencies at Γ are without the shift of the longitudinal modes.", "The zone's boundary is listed only where a wave doubles the cell.", "The dispersion's lines are in the reciprocal axes of the conventional cell, and run from Γ up to the wave that doubles the primitive cell. A point with * is interpolated, which is least sure for the lowest branches, and can make a real mode imaginary. At ζ = 0 the longitudinal modes have their shift for that direction. A mode with * that lies below the lowest calculated one may be the interpolation's own error. Only the lowest and the highest modes are listed, and … stands for the rest.", "A negative frequency is an imaginary one.", "The remaining notes are on the crystal's structure and ground state.", "The gap in r²SCAN is typically 20 to 30% too narrow, by our tests."], "caution": "Some of these results are doubtful; see the notes after them.", "values": {"has_imaginary_modes": true, "most_imaginary_frequency_cm-1": -128, "most_imaginary_at": "M", "highest_frequency_cm-1": 918, "optical_frequencies_at_gamma_cm-1": [-115, -62, 76, 76, 81, 81, 124, 124, 135, 138, 142, 142, 143, 143, 150, 201, 203, 205, 205, 227, 231, 231, 236, 236, 242, 245, 254, 254, 268, 270, 276, 279, 279, 286, 286, 292, 292, 293, 293, 316, 317, 322, 322, 322, 324, 324, 329, 329, 335, 335, 337, 337, 338, 338, 339, 339, 344, 344, 345, 345, 347, 347, 347, 348, 362, 362, 371, 371, 377, 377, 386, 390, 390, 394, 394, 395, 395, 431, 431, 436, 436, 440, 440, 440, 440, 447, 447, 455, 455, 456, 456, 464, 464, 464, 466, 466, 470, 492, 492, 498, 516, 516, 524, 524, 527, 527, 530, 530, 532, 546, 554, 554, 554, 554, 563, 570, 571, 577, 590, 590, 591, 591, 592, 592, 594, 594, 610, 610, 613, 613, 620, 620, 624, 624, 632, 632, 633, 633, 635, 641, 652, 661, 662, 674, 680, 680, 680, 681, 681, 686, 686, 686, 686, 687, 687, 689, 689, 692, 692, 693, 693, 696, 698, 728, 728, 732, 732, 733, 733, 738, 738, 748, 761, 762, 776, 776, 776, 776, 781, 781, 802, 804, 821, 825, 839, 845, 865, 870, 886], "highest_longitudinal_frequency_at_gamma_cm-1": 917, "frequencies_at_zone_boundary_cm-1": {"M": [-128, -118, 115, 116, 123, 123, 139, 139, 177, 181, 184, 188, 191, 205, 212, 213, 219, 222, 224, 227, 234, 237, 240, 241, 247, 254, 260, 261, 273, 278, 285, 286, 291, 296, 302, 306, 312, 314, 317, 317, 318, 320, 322, 329, 329, 330, 334, 334, 337, 338, 346, 351, 351, 356, 356, 360, 361, 362, 364, 365, 366, 370, 371, 371, 372, 378, 381, 386, 387, 390, 393, 394, 398, 405, 406, 407, 414, 421, 422, 424, 425, 426, 427, 430, 432, 436, 439, 443, 444, 446, 447, 452, 454, 461, 462, 464, 465, 467, 468, 468, 474, 479, 483, 483, 488, 490, 493, 510, 512, 513, 514, 516, 516, 524, 527, 538, 539, 539, 541, 545, 546, 556, 558, 569, 570, 581, 581, 586, 594, 596, 598, 599, 601, 608, 608, 609, 609, 615, 618, 622, 635, 639, 639, 639, 653, 654, 658, 659, 660, 661, 672, 674, 683, 685, 686, 687, 693, 696, 697, 698, 700, 706, 707, 713, 717, 717, 724, 724, 726, 731, 737, 748, 750, 755, 758, 763, 776, 776, 783, 790, 793, 798, 810, 810, 826, 830, 841, 847, 875, 881, 916, 918], "L": [-123, -123, 115, 115, 123, 123, 139, 139, 179, 179, 184, 184, 201, 201, 209, 209, 225, 225, 227, 227, 230, 230, 245, 245, 248, 248, 260, 260, 278, 278, 282, 282, 294, 294, 304, 304, 316, 316, 318, 318, 319, 319, 326, 326, 328, 328, 333, 333, 335, 335, 348, 348, 351, 351, 358, 358, 361, 361, 364, 364, 370, 370, 371, 371, 381, 381, 384, 384, 388, 388, 392, 392, 405, 405, 406, 406, 411, 411, 426, 426, 426, 426, 431, 431, 433, 433, 440, 440, 443, 443, 453, 453, 454, 454, 462, 462, 468, 468, 472, 472, 475, 475, 483, 483, 485, 485, 501, 501, 514, 514, 515, 515, 521, 521, 533, 533, 538, 538, 542, 542, 557, 557, 557, 557, 573, 573, 590, 590, 595, 595, 599, 599, 600, 600, 609, 609, 613, 613, 621, 621, 636, 636, 640, 640, 654, 654, 658, 658, 660, 660, 673, 673, 684, 684, 687, 687, 694, 694, 697, 697, 704, 704, 710, 710, 717, 717, 725, 725, 727, 727, 743, 743, 754, 754, 759, 759, 776, 776, 787, 787, 795, 795, 809, 809, 830, 830, 843, 843, 878, 878, 917, 917], "A": [-54, -54, 41, 41, 41, 41, 73, 73, 110, 110, 110, 110, 143, 143, 143, 143, 173, 173, 202, 202, 215, 215, 215, 215, 243, 243, 248, 248, 248, 248, 249, 249, 269, 269, 282, 282, 282, 282, 292, 292, 292, 292, 312, 312, 323, 323, 323, 323, 333, 333, 333, 333, 335, 335, 338, 338, 338, 338, 345, 345, 345, 345, 345, 345, 355, 355, 355, 355, 368, 368, 374, 374, 374, 374, 392, 392, 392, 392, 394, 394, 434, 434, 434, 434, 441, 441, 447, 447, 447, 447, 456, 456, 456, 456, 460, 460, 478, 478, 483, 483, 483, 483, 519, 519, 519, 519, 530, 530, 530, 530, 540, 540, 554, 554, 554, 554, 563, 563, 571, 571, 590, 590, 590, 590, 593, 593, 593, 593, 611, 611, 611, 611, 622, 622, 622, 622, 632, 632, 633, 633, 639, 639, 651, 651, 663, 663, 676, 676, 680, 680, 680, 680, 686, 686, 686, 686, 688, 688, 688, 688, 692, 692, 692, 692, 699, 699, 729, 729, 729, 729, 736, 736, 736, 736, 762, 762, 776, 776, 776, 776, 781, 781, 803, 803, 823, 823, 842, 842, 868, 868, 886, 886]}, "dispersion_cm-1": {"(ζ, 0, 0)": {"ζ = 0": [-115, -62, 0, 0, 0, 76, 76, 81, 81, 124, 131, 135, 138, 142, 142, 143, 143, 150, 201, 203, 205, "…", 845, 865, 870, 886, 917], "ζ = 1/4*": [-124, -110, 89, 90, 106, 122, 124, 124, 132, 132, 146, 147, 159, 173, 174, "…", 848, 870, 874, 902, 914], "ζ = 1/2": [-128, -118, 115, 116, 123, 123, 139, 139, 177, 181, 184, 188, 191, 205, 212, "…", 847, 875, 881, 916, 918]}, "(ζ, ζ, 0)": {"ζ = 0": [-115, -62, 0, 0, 0, 76, 76, 81, 81, 124, 131, 135, 138, 142, 142, 143, 143, 150, 201, 203, 205, "…", 845, 865, 870, 886, 917], "ζ = 1/3*": [-128, -118, 124, 124, 128, 128, 128, 129, 189, 200, 205, 205, 215, 215, 223, 223, 238, 245, 256, 256, 258, "…", 829, 836, 873, 877, 915, 915], "ζ = 1/2": [-128, -118, 115, 116, 123, 123, 139, 139, 177, 181, 184, 188, 191, 205, 212, "…", 847, 875, 881, 916, 918]}, "(0, 0, ζ)": {"ζ = 0": [-62, -43, 0, 0, 0, 76, 76, 81, 81, 124, 124, 135, 138, 142, 142, 143, 143, 181, 201, 203, 205, 205, 227, "…", 845, 865, 870, 885, 886], "ζ = 1/4*": [-59, -47, 21, 21, 37, 60, 60, 95, 95, 107, 120, 120, 143, 143, 143, 143, 159, 179, 202, 203, 208, 208, "…", 844, 866, 869, 885, 886], "ζ = 1/2": [-54, -54, 41, 41, 41, 41, 73, 73, 110, 110, 110, 110, 143, 143, 143, 143, 173, 173, 202, 202, 215, 215, 215, 215, 243, 243, 248, 248, 248, 248, 249, 249, 269, 269, 282, 282, 282, 282, 292, 292, 292, 292, 312, 312, "…", 803, 803, 823, 823, 842, 842, 868, 868, 886, 886]}}, "density_of_states": {"bin_width_cm-1": 50, "percent_of_modes": [0, 0, 4, 2, 5, 7, 9, 10, 9, 8, 7, 7, 8, 9, 5, 5, 3, 1, 1], "percent_imaginary": 1.0}, "mean_frequency_cm-1": null, "zero_point_energy_meV_per_atom": null, "vibrational_entropy_J_per_K_mol_atoms": null, "isochoric_heat_capacity_J_per_K_mol_atoms": null}, "structure": {"cell": {"a": 5.572, "c": 21.923}, "sites": [["Sr", "2c", "1/3", "2/3", 0.25], ["Al", "2a", 0, 0, 0], ["Al", "2b", 0, 0, 0.25], ["Al", "4f", "1/3", "2/3", 0.5284], ["Al", "4f", "1/3", "2/3", 0.6906], ["Al", "12k", 0.1682, 0.3364, 0.1088], ["O", "4e", 0, 0, 0.1495], ["O", "4f", "1/3", "2/3", 0.0543], ["O", "6h", 0.8184, 0.6368, 0.25], ["O", "12k", 0.1548, 0.3096, 0.552], ["O", "12k", 0.4976, 0.9952, 0.1482]], "relaxed_in": "r²SCAN", "starting_structure": "a calculated one from the Materials Project"}, "ground_state": {"method": "r²SCAN", "program": "our DFT code", "energy_above_hull_meV_per_atom": 0, "magnetic_order": "none"}, "notes_on_the_results": {"notes": ["There are imaginary modes at 4 of the 4 wavevectors that were calculated. The lowest calculated mode is 128i cm⁻¹ at M. It has 93% of its kinetic energy on Al, and moves the atoms mostly along c. Al moves furthest. So the crystal would distort at 0 K, unless zero-point motion prevents it. Heat can make such a structure stable, which harmonic phonons can't show.", "The sums over the modes don't count as values, since they need every mode to be real. With every imaginary mode, which is 1.0% of all, taken as a real one of the same size, the sums over the zone give a mean frequency of 483 cm⁻¹, a zero-point energy of 89.8 meV per atom, and at 298 K an entropy of 11.8 and a heat capacity of 16.1 J/(K·mol of atoms). The lowest gap in the spectrum runs from 848 to 865 cm⁻¹."]}, "run_times": {"this_property": ["Our DFT code, r²SCAN single point (64 atoms, 32 k-points): 41 s on 4 vCPUs (AMD EPYC).", "Our DFT code, r²SCAN single point, 100 runs: from 23 s (64 atoms, 32 k-points) to 2.5 min (128 atoms, 16 k-points) on 16 vCPUs, summing to 91 min.", "Our DFT code, r²SCAN DFPT permittivity and Born charges with their ground state (64 atoms, 32 k-points, further k-points of its own for the field's response): 45 s on 16 vCPUs (AMD EPYC).", "phonopy, phonon spectrum and thermal properties from given force constants (64 atoms): 19 s on 4 vCPUs (AMD EPYC).", "phonopy, phonon density of states from given force constants (64 atoms): 9 s on 4 vCPUs (AMD EPYC).", "phonopy, phonon dispersion from given force constants (64 atoms): 4 s on 4 vCPUs (AMD EPYC).", "Together these used 24 vCPU-hours."]}}